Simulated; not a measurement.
{"series": "Core levels of the products of the adsorption of MeSO3H on metals with adsorbed O", "what_changes": "the metal, with its usual cover of O", "about": "These values are gathered from the members' own records, and the series may have further members that aren't given here. A pair of members is compared in the methods that have both. The methods disagree on it if two put it in opposite orders, each by more than any stated margin, and it's otherwise too close to tell if one is within that margin. Signs are counted likewise. A percentage is null where the mean size is within the margin. Agreement between methods doesn't show that they're right.", "quantities": [{"quantity": "O 1s binding energy from the Fermi level, in eV", "methods_and_checks": ["Plane-wave PAW DFT in VASP 6.6.1, as the difference of total energies with and without a core hole, corrected on a surface for the hole's periodic images. Each functional takes the same structure, which r²SCAN+rVV10 in our DFT code relaxed, mostly from a learned potential's proposal. Each element's binding energies are tied to one measured line, so the functionals' agreement on their size shows little, and it's their changes between members that test them. The runs have a frozen core, and on our test molecules r²SCAN's 2p shifts of Al, Si, P and S were on average 6 to 7% larger than all-electron PySCF's, by up to 0.6 eV, and some metals' were off by as large a share or more. A small shift whose initial- and final-state parts nearly cancel can be off by a larger one. A member with unlike atoms of an element gives the sort that its note names. Unless the quantity names an element, that atom can be of another element from one member to the next, as the one that binds comes first. Outside metals each face has its own zero, its vacuum level, so a change of binding energy between faces includes that of their potentials, and spectra wouldn't show it as it stands. Members can differ in their site and coverage, and their own records have the known errors."], "members": [{"member": "Mo(110), with half a layer of O in threefold hollows (2×1)", "note": "1s of O in CH3O3S, bonded to S, and to 2 Mo of the surface; its sort is unchecked against measurements", "r²SCAN": 532.57, "RPBE": 532.47, "PBEsol": 532.62}, {"member": "Ru(0001), with a quarter layer of O in hcp hollows (2×2)", "note": "1s of O in CH3O3S, bonded to S, and to Ru of the surface; its sort is unchecked against measurements", "r²SCAN": 532.2, "RPBE": 532.12, "PBEsol": 532.22}], "agreement": {"margin": 0.1, "all methods": {"on_each_member's_sign": {"agree": 2, "disagree": 0}, "on_each_pair's_order": {"agree": 1, "disagree": 0}}, "RPBE against r²SCAN": {"on_each_member's_sign": {"agree": 2, "disagree": 0}, "on_each_pair's_order": {"agree": 1, "disagree": 0}, "mean_difference": -0.09, "mean_absolute_difference_as_percent_of_the_mean_size": 0.0, "mean_absolute_difference_in_changes_between_members_as_percent_of_their_mean_size": 5.4}, "PBEsol against r²SCAN": {"on_each_member's_sign": {"agree": 2, "disagree": 0}, "on_each_pair's_order": {"agree": 1, "disagree": 0}, "mean_difference": 0.035, "mean_absolute_difference_as_percent_of_the_mean_size": 0.0, "mean_absolute_difference_in_changes_between_members_as_percent_of_their_mean_size": 8.1}}}, {"quantity": "shift from free MeSO3H's O bonded to S, in eV", "methods_and_checks": ["Plane-wave PAW DFT in VASP 6.6.1, as the difference of total energies with and without a core hole, corrected on a surface for the hole's periodic images. Each functional takes the same structure, which r²SCAN+rVV10 in our DFT code relaxed, mostly from a learned potential's proposal. Each element's binding energies are tied to one measured line, so the functionals' agreement on their size shows little, and it's their changes between members that test them. The runs have a frozen core, and on our test molecules r²SCAN's 2p shifts of Al, Si, P and S were on average 6 to 7% larger than all-electron PySCF's, by up to 0.6 eV, and some metals' were off by as large a share or more. A small shift whose initial- and final-state parts nearly cancel can be off by a larger one. A member with unlike atoms of an element gives the sort that its note names. Unless the quantity names an element, that atom can be of another element from one member to the next, as the one that binds comes first. Outside metals each face has its own zero, its vacuum level, so a change of binding energy between faces includes that of their potentials, and spectra wouldn't show it as it stands. Members can differ in their site and coverage, and their own records have the known errors."], "members": [{"member": "Mo(110), with half a layer of O in threefold hollows (2×1)", "note": "1s of O in CH3O3S, bonded to S, and to 2 Mo of the surface; counted from free MeSO3H's O bonded to S; its sort is unchecked against measurements", "r²SCAN": -0.77, "RPBE": -0.95, "PBEsol": -0.74}, {"member": "Ru(0001), with a quarter layer of O in hcp hollows (2×2)", "note": "1s of O in CH3O3S, bonded to S, and to Ru of the surface; counted from free MeSO3H's O bonded to S; its sort is unchecked against measurements", "r²SCAN": -1.03, "RPBE": -1.18, "PBEsol": -0.99}], "agreement": {"margin": 0.1, "all methods": {"on_each_member's_sign": {"agree": 2, "disagree": 0}, "on_each_pair's_order": {"agree": 1, "disagree": 0}}, "RPBE against r²SCAN": {"on_each_member's_sign": {"agree": 2, "disagree": 0}, "on_each_pair's_order": {"agree": 1, "disagree": 0}, "mean_difference": -0.165, "mean_absolute_difference_as_percent_of_the_mean_size": 18.3, "mean_absolute_difference_in_changes_between_members_as_percent_of_their_mean_size": 11.5}, "PBEsol against r²SCAN": {"on_each_member's_sign": {"agree": 2, "disagree": 0}, "on_each_pair's_order": {"agree": 1, "disagree": 0}, "mean_difference": 0.035, "mean_absolute_difference_as_percent_of_the_mean_size": 3.9, "mean_absolute_difference_in_changes_between_members_as_percent_of_their_mean_size": 3.8}}}, {"quantity": "S 2p3/2 binding energy from the Fermi level, in eV", "methods_and_checks": ["Plane-wave PAW DFT in VASP 6.6.1, as the difference of total energies with and without a core hole, corrected on a surface for the hole's periodic images. Each functional takes the same structure, which r²SCAN+rVV10 in our DFT code relaxed, mostly from a learned potential's proposal. Each element's binding energies are tied to one measured line, so the functionals' agreement on their size shows little, and it's their changes between members that test them. The runs have a frozen core, and on our test molecules r²SCAN's 2p shifts of Al, Si, P and S were on average 6 to 7% larger than all-electron PySCF's, by up to 0.6 eV, and some metals' were off by as large a share or more. A small shift whose initial- and final-state parts nearly cancel can be off by a larger one. A member with unlike atoms of an element gives the sort that its note names. Unless the quantity names an element, that atom can be of another element from one member to the next, as the one that binds comes first. Outside metals each face has its own zero, its vacuum level, so a change of binding energy between faces includes that of their potentials, and spectra wouldn't show it as it stands. Members can differ in their site and coverage, and their own records have the known errors."], "members": [{"member": "Mo(110), with half a layer of O in threefold hollows (2×1)", "note": "2p3/2 of S in CH3O3S, bonded to 3 O and C; its sort is unchecked against measurements", "r²SCAN": 168.7, "RPBE": 168.39, "PBEsol": 168.3}, {"member": "Ru(0001), with a quarter layer of O in hcp hollows (2×2)", "note": "2p3/2 of S in CH3O3S, bonded to 3 O and C; its sort is unchecked against measurements", "r²SCAN": 168.51, "RPBE": 168.23, "PBEsol": 168.11}], "agreement": {"margin": 0.1, "all methods": {"on_each_member's_sign": {"agree": 2, "disagree": 0}, "on_each_pair's_order": {"agree": 1, "disagree": 0}}, "RPBE against r²SCAN": {"on_each_member's_sign": {"agree": 2, "disagree": 0}, "on_each_pair's_order": {"agree": 1, "disagree": 0}, "mean_difference": -0.295, "mean_absolute_difference_as_percent_of_the_mean_size": 0.2, "mean_absolute_difference_in_changes_between_members_as_percent_of_their_mean_size": 15.8}, "PBEsol against r²SCAN": {"on_each_member's_sign": {"agree": 2, "disagree": 0}, "on_each_pair's_order": {"agree": 1, "disagree": 0}, "mean_difference": -0.4, "mean_absolute_difference_as_percent_of_the_mean_size": 0.2, "mean_absolute_difference_in_changes_between_members_as_percent_of_their_mean_size": 0.0}}}, {"quantity": "shift from free MeSO3H's S bonded to 3 O and C, in eV", "methods_and_checks": ["Plane-wave PAW DFT in VASP 6.6.1, as the difference of total energies with and without a core hole, corrected on a surface for the hole's periodic images. Each functional takes the same structure, which r²SCAN+rVV10 in our DFT code relaxed, mostly from a learned potential's proposal. Each element's binding energies are tied to one measured line, so the functionals' agreement on their size shows little, and it's their changes between members that test them. The runs have a frozen core, and on our test molecules r²SCAN's 2p shifts of Al, Si, P and S were on average 6 to 7% larger than all-electron PySCF's, by up to 0.6 eV, and some metals' were off by as large a share or more. A small shift whose initial- and final-state parts nearly cancel can be off by a larger one. A member with unlike atoms of an element gives the sort that its note names. Unless the quantity names an element, that atom can be of another element from one member to the next, as the one that binds comes first. Outside metals each face has its own zero, its vacuum level, so a change of binding energy between faces includes that of their potentials, and spectra wouldn't show it as it stands. Members can differ in their site and coverage, and their own records have the known errors."], "members": [{"member": "Mo(110), with half a layer of O in threefold hollows (2×1)", "note": "2p3/2 of S in CH3O3S, bonded to 3 O and C; counted from free MeSO3H's S bonded to 3 O and C; its sort is unchecked against measurements", "r²SCAN": -1.07, "RPBE": -1.23, "PBEsol": -1.09}, {"member": "Ru(0001), with a quarter layer of O in hcp hollows (2×2)", "note": "2p3/2 of S in CH3O3S, bonded to 3 O and C; counted from free MeSO3H's S bonded to 3 O and C; its sort is unchecked against measurements", "r²SCAN": -1.15, "RPBE": -1.27, "PBEsol": -1.14}], "agreement": {"margin": 0.1, "all methods": {"on_each_member's_sign": {"agree": 2, "disagree": 0}, "on_each_pair's_order": {"agree": 0, "disagree": 0, "too_close_to_tell": 1}}, "RPBE against r²SCAN": {"on_each_member's_sign": {"agree": 2, "disagree": 0}, "on_each_pair's_order": {"agree": 0, "disagree": 0, "too_close_to_tell": 1}, "mean_difference": -0.14, "mean_absolute_difference_as_percent_of_the_mean_size": 12.6, "mean_absolute_difference_in_changes_between_members_as_percent_of_their_mean_size": null}, "PBEsol against r²SCAN": {"on_each_member's_sign": {"agree": 2, "disagree": 0}, "on_each_pair's_order": {"agree": 0, "disagree": 0, "too_close_to_tell": 1}, "mean_difference": -0.005, "mean_absolute_difference_as_percent_of_the_mean_size": 1.4, "mean_absolute_difference_in_changes_between_members_as_percent_of_their_mean_size": null}}}, {"quantity": "C 1s binding energy from the Fermi level, in eV", "methods_and_checks": ["Plane-wave PAW DFT in VASP 6.6.1, as the difference of total energies with and without a core hole, corrected on a surface for the hole's periodic images. Each functional takes the same structure, which r²SCAN+rVV10 in our DFT code relaxed, mostly from a learned potential's proposal. Each element's binding energies are tied to one measured line, so the functionals' agreement on their size shows little, and it's their changes between members that test them. The runs have a frozen core, and on our test molecules r²SCAN's 2p shifts of Al, Si, P and S were on average 6 to 7% larger than all-electron PySCF's, by up to 0.6 eV, and some metals' were off by as large a share or more. A small shift whose initial- and final-state parts nearly cancel can be off by a larger one. A member with unlike atoms of an element gives the sort that its note names. Unless the quantity names an element, that atom can be of another element from one member to the next, as the one that binds comes first. Outside metals each face has its own zero, its vacuum level, so a change of binding energy between faces includes that of their potentials, and spectra wouldn't show it as it stands. Members can differ in their site and coverage, and their own records have the known errors."], "members": [{"member": "Mo(110), with half a layer of O in threefold hollows (2×1)", "note": "1s of C in CH3O3S, bonded to 3 H and S; its own record has a doubt; its sort is unchecked against measurements. With a hole in every cell the work function is under 2 eV, so the species probably draws too many electrons.", "r²SCAN": 286.2, "RPBE": 286.19, "PBEsol": 286.13}, {"member": "Ru(0001), with a quarter layer of O in hcp hollows (2×2)", "note": "1s of C in CH3O3S, bonded to 3 H and S; its own record has a doubt; its sort is unchecked against measurements. With a hole in every cell the work function is under 2 eV, so the species probably draws too many electrons.", "r²SCAN": 286.45, "RPBE": 286.41, "PBEsol": 286.32}], "agreement": {"margin": 0.1, "all methods": {"on_each_member's_sign": {"agree": 2, "disagree": 0}, "on_each_pair's_order": {"agree": 1, "disagree": 0}}, "RPBE against r²SCAN": {"on_each_member's_sign": {"agree": 2, "disagree": 0}, "on_each_pair's_order": {"agree": 1, "disagree": 0}, "mean_difference": -0.025, "mean_absolute_difference_as_percent_of_the_mean_size": 0.0, "mean_absolute_difference_in_changes_between_members_as_percent_of_their_mean_size": 12.0}, "PBEsol against r²SCAN": {"on_each_member's_sign": {"agree": 2, "disagree": 0}, "on_each_pair's_order": {"agree": 1, "disagree": 0}, "mean_difference": -0.1, "mean_absolute_difference_as_percent_of_the_mean_size": 0.0, "mean_absolute_difference_in_changes_between_members_as_percent_of_their_mean_size": 24.0}}}, {"quantity": "shift from free MeSO3H's C bonded to 3 H and S, in eV", "methods_and_checks": ["Plane-wave PAW DFT in VASP 6.6.1, as the difference of total energies with and without a core hole, corrected on a surface for the hole's periodic images. Each functional takes the same structure, which r²SCAN+rVV10 in our DFT code relaxed, mostly from a learned potential's proposal. Each element's binding energies are tied to one measured line, so the functionals' agreement on their size shows little, and it's their changes between members that test them. The runs have a frozen core, and on our test molecules r²SCAN's 2p shifts of Al, Si, P and S were on average 6 to 7% larger than all-electron PySCF's, by up to 0.6 eV, and some metals' were off by as large a share or more. A small shift whose initial- and final-state parts nearly cancel can be off by a larger one. A member with unlike atoms of an element gives the sort that its note names. Unless the quantity names an element, that atom can be of another element from one member to the next, as the one that binds comes first. Outside metals each face has its own zero, its vacuum level, so a change of binding energy between faces includes that of their potentials, and spectra wouldn't show it as it stands. Members can differ in their site and coverage, and their own records have the known errors."], "members": [{"member": "Mo(110), with half a layer of O in threefold hollows (2×1)", "note": "1s of C in CH3O3S, bonded to 3 H and S; counted from free MeSO3H's C bonded to 3 H and S; its own record has a doubt; its sort is unchecked against measurements. With a hole in every cell the work function is under 2 eV, so the species probably draws too many electrons.", "r²SCAN": -0.83, "RPBE": -0.92, "PBEsol": -0.82}, {"member": "Ru(0001), with a quarter layer of O in hcp hollows (2×2)", "note": "1s of C in CH3O3S, bonded to 3 H and S; counted from free MeSO3H's C bonded to 3 H and S; its own record has a doubt; its sort is unchecked against measurements. With a hole in every cell the work function is under 2 eV, so the species probably draws too many electrons.", "r²SCAN": -0.47, "RPBE": -0.58, "PBEsol": -0.48}], "agreement": {"margin": 0.1, "all methods": {"on_each_member's_sign": {"agree": 2, "disagree": 0}, "on_each_pair's_order": {"agree": 1, "disagree": 0}}, "RPBE against r²SCAN": {"on_each_member's_sign": {"agree": 2, "disagree": 0}, "on_each_pair's_order": {"agree": 1, "disagree": 0}, "mean_difference": -0.1, "mean_absolute_difference_as_percent_of_the_mean_size": 15.4, "mean_absolute_difference_in_changes_between_members_as_percent_of_their_mean_size": 5.6}, "PBEsol against r²SCAN": {"on_each_member's_sign": {"agree": 2, "disagree": 0}, "on_each_pair's_order": {"agree": 1, "disagree": 0}, "mean_difference": 0.0, "mean_absolute_difference_as_percent_of_the_mean_size": 1.5, "mean_absolute_difference_in_changes_between_members_as_percent_of_their_mean_size": 5.6}}}, {"quantity": "shift from the substrate's own line, of a surface atom that the species has changed, in eV", "methods_and_checks": ["Plane-wave PAW DFT in VASP 6.6.1, as the difference of total energies with and without a core hole, corrected on a surface for the hole's periodic images. Each functional takes the same structure, which r²SCAN+rVV10 in our DFT code relaxed, mostly from a learned potential's proposal. Each element's binding energies are tied to one measured line, so the functionals' agreement on their size shows little, and it's their changes between members that test them. The runs have a frozen core, and on our test molecules r²SCAN's 2p shifts of Al, Si, P and S were on average 6 to 7% larger than all-electron PySCF's, by up to 0.6 eV, and some metals' were off by as large a share or more. A small shift whose initial- and final-state parts nearly cancel can be off by a larger one. A member with unlike atoms of an element gives the sort that its note names. Unless the quantity names an element, that atom can be of another element from one member to the next, as the one that binds comes first. Outside metals each face has its own zero, its vacuum level, so a change of binding energy between faces includes that of their potentials, and spectra wouldn't show it as it stands. Members can differ in their site and coverage, and their own records have the known errors."], "members": [{"member": "Mo(110), with half a layer of O in threefold hollows (2×1)", "note": "3d5/2 of surface Mo bonded to O and 10 Mo, and to O of the species; its sort is unchecked against measurements", "r²SCAN": 0.17, "RPBE": 0.13, "PBEsol": 0.13}, {"member": "Ru(0001), with a quarter layer of O in hcp hollows (2×2)", "note": "3d5/2 of surface Ru bonded to 9 Ru, and to O of the species; its sort is unchecked against measurements", "r²SCAN": -0.08, "RPBE": -0.08, "PBEsol": -0.06}], "agreement": {"margin": 0.1, "all methods": {"on_each_member's_sign": {"agree": 1, "disagree": 0, "too_close_to_tell": 1}, "on_each_pair's_order": {"agree": 1, "disagree": 0}}, "RPBE against r²SCAN": {"on_each_member's_sign": {"agree": 1, "disagree": 0, "too_close_to_tell": 1}, "on_each_pair's_order": {"agree": 1, "disagree": 0}, "mean_difference": -0.02, "mean_absolute_difference_as_percent_of_the_mean_size": 16.0, "mean_absolute_difference_in_changes_between_members_as_percent_of_their_mean_size": 16.0}, "PBEsol against r²SCAN": {"on_each_member's_sign": {"agree": 1, "disagree": 0, "too_close_to_tell": 1}, "on_each_pair's_order": {"agree": 1, "disagree": 0}, "mean_difference": -0.01, "mean_absolute_difference_as_percent_of_the_mean_size": 24.0, "mean_absolute_difference_in_changes_between_members_as_percent_of_their_mean_size": 24.0}}}]}